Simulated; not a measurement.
{"formula": "Cu2GaAlSe2S2", "space_group": "C2", "property": "point defect", "of": {"defect": "Mn on Cu's site", "site": ["Cu", "2a", 0, 0, 0]}, "method": {"name": "HSE06 supercell at one k-point, with the atoms held where r²SCAN left them after a search in PBEsol, and corrected for its size", "program": "VASP 6.6.1, with our DFT code for the band gap and the permittivities, and pydefect 0.10.1 for the correction", "known_error": "Twelve levels of V to Ni in five semiconductors, none an oxide or halide, lay 0.2 eV too near the valence band on average and up to 0.75."}, "notes": ["Where Mn has a partly filled d or f shell, its levels are less sure, since its structures and spins come from semilocal functionals, and a hybrid too can misplace such a shell.", "Only the nearest neighbours are listed, so longer bonds may be left out.", "The remaining notes are on the crystal's structure and ground state.", "r²SCAN puts Cu's and Ag's filled d levels too high, so such a compound's gap is typically 0.6 to 1.1 eV too narrow, and can close."], "caution": "Some of these results are doubtful; see the notes after them.", "values": {"host_band_gap_eV": 2.17, "stable_charges": [1, 0], "further_charges_may_be_stable": true, "transition_levels": [{"charges": "+1/0", "above_valence_band_eV": null, "below_conduction_band_eV": null}]}, "structure": {"cell": {"a": 7.705, "b": 10.788, "c": 5.462, "beta": 135.1}, "sites": [["Cu", "2a", 0, 0, 0], ["Cu", "2b", 0, 0.2795, 0.5], ["Ga", "2a", 0, 0.5131, 0], ["Al", "2b", 0, 0.7711, 0.5], ["Se", "4c", 0.2442, 0.1417, 0.9971], ["S", "4c", 0.249, 0.8897, 0.5072]], "relaxed_in": "r²SCAN", "starting_structure": "a calculated one from the Materials Project"}, "ground_state": {"method": "r²SCAN", "program": "our DFT code", "energy_above_hull_meV_per_atom": 30, "magnetic_order": "none"}, "notes_on_the_results": {"notes": ["Charges from +4 to −4 were calculated, in a supercell of 48 atoms whose images lie 10.2 Å apart. There, at one mean-value k-point, away from Γ, VASP relaxed 56 defect structures with PBEsol, and then, with r²SCAN, the best at each charge that the defect held. A relaxation stops, often at its first step in the second functional, once it is predicted to gain under 4 meV more in the first or 8 meV in the second, and that gain is counted. One that runs out of steps may have up to 50 meV left. The size correction (after Kumagai and Oba) uses a static permittivity of 9.2 to 9.9 by axis. Of two sites it is on the one that is lowest at a charge of +4, by 0.02 eV in PBEsol. Its other charges were started only there, and on another site its levels may differ.", "VASP then ran HSE06 on three of the defect's structures and on the perfect cell, with the atoms held. Those are the states that were stable in r²SCAN or might become so, with any other spin that lay lowest in PBEsol but that neither of the two could hold, and the hybrid hasn't tested any other charge. The valence-band top is the perfect cell's highest level, moved by r²SCAN's step from its k-point to the true top, and the gap of 2.2 eV is HSE06's by our DFT code.", "As the Fermi level rises through the gap, the defect's charge goes from +1 to 0. (+1/0) isn't settled: at a charge of 0, a further electron may well be held like the one before it, but this method can't show by how much. It isn't known whether the defect can turn negative.", "Counting from the valence-band top, the study from r²SCAN's energies, in the same gap, has (+1/0) at 2.13 eV.", "At a charge of +1, with five unpaired electrons and 97% of the atoms' spin on one Mn, it has 2 S at 2.40 Å and 2 Se at 2.52 Å, where Cu had 2 S at 2.29 Å and 2 Se at 2.43 Å.", "In HSE06 some of the charge is in a band at a charge of +2, so that state is left out.", "These further numbers aren't settled. By HSE06's own states, at +2, +1 and 0, (+1/0) lies 0.18 eV inside the conduction band."]}, "run_times": {"this_property": ["Our DFT code, r²SCAN single point (8 atoms, 75 k-points): 11 s on 4 vCPUs (Intel Xeon 6975P-C).", "Our DFT code, HSE06 single point with band energies (8 atoms, 112 k-points, bands at 3 k-points): 2.0 min on 16 vCPUs (AMD EPYC).", "Our DFT code, r²SCAN single point with band energies (8 atoms, 128 k-points, bands at 4 k-points): 14 s on 4 vCPUs (AMD EPYC).", "Our DFT code, r²SCAN DFPT Γ-point phonons, permittivity and Born charges with their ground state (8 atoms, 128 k-points, further k-points of its own for the field's response): 93 s on 16 vCPUs (AMD EPYC).", "pydefect, finite-size charge corrections, 59 runs: 1 to 4 s each on 4 vCPUs, summing to 2.3 min.", "Its runs, timed or not, include those on the perfect crystal, and the semilocal search for the defect's structures."]}}